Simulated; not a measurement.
{"formula": "CsNaHgS2", "space_group": "Cmme", "property": "refractive index and optical absorption", "method": {"name": "r²SCAN+rVV10 by independent particles, moved to HSE06's gap, without excitons, local fields, phonons or spin–orbit coupling", "program": "dft", "known_error": "In our tests on 54 crystals with direct gaps over 1.2 eV, it missed the refractive index measured below the gap by 3% on average, while Abbe numbers were about a quarter too high, and absorption near the edge was often only half the measured."}, "notes": ["If p, d or f levels of Hg form a band edge, spin–orbit coupling mixes them, which can brighten a weak or forbidden transition, though not one that parity forbids, and can shrink the spread between polarisations.", "The onsets share the error of HSE06's gap. In our tests on 150 semiconductors to which it gave 1 to 4 eV, HSE06 missed the measured gap by 0.3 eV on average, and was up to about 1 eV too narrow in ionic ones.", "The remaining notes are on the crystal's structure and ground state.", "The gap in r²SCAN+rVV10 is typically 20 to 30% too narrow, by our tests."], "structure": {"cell": {"a": 6.49, "b": 14.624, "c": 6.222}, "sites": [["Cs", "4g", 0, 0.25, 0.2603], ["Na", "4a", 0.25, 0, 0], ["Hg", "4d", 0, 0, 0.5], ["S", "8m", 0, 0.1145, 0.76]], "relaxed_in": "r²SCAN+rVV10", "starting_structure": "a calculated one from the Alexandria database"}, "values": {"refractive_index_at_long_wavelengths": 2.07, "electronic_permittivity": 4.28, "refractive_index_at_589_nm": 2.16, "refractive_index_at_589_nm_by_polarisation": {"along a": 2.03, "along b": 2.24, "along c": 2.21}, "birefringence_at_long_wavelengths": 0.18, "birefringence_at_589_nm": 0.211, "abbe_number": 15, "onset_of_direct_absorption_at_1_per_μm_eV": 3.83, "onset_above_band_gap_eV": 0.36, "onset_of_direct_absorption_at_10_per_μm_eV": 4.12, "direct_absorption_at_589_nm_per_μm": 0, "efficiency_of_an_ideal_solar_cell_0.5_μm_thick_by_direct_absorption_percent": 0.2}, "ground_state": {"method": "r²SCAN+rVV10", "program": "dft", "energy_above_hull_meV_per_atom": 0, "magnetic_order": "none"}, "notes_on_the_results": {"notes": ["Every transition is moved up by 0.67 eV, which makes the least direct gap 3.60 eV, as in HSE06. The band gap in HSE06 is 3.47 eV, and without phonons nothing is absorbed between the two.", "The transition across r²SCAN+rVV10's least direct gap, at Γ, is forbidden or nearly so: its Kane energy 2|p|²/m is under 0.01 eV. The first transition at that point whose mean Kane energy is 1 eV or more lies 0.25 eV higher.", "Some polarisation reaches 1 per μm at 3.79 eV, and at 3.98 eV all of them do, a spread of 0.20 eV. By axis, it is first reached at 3.79 eV along a, 3.87 eV along b and 3.98 eV along c.", "Up to 11 eV, the mean ε₂, smoothed by 0.1 eV, has peaks of 4.7 at 4.6 eV, 9.1 at 5.9 eV and 4.0 at 8.2 eV."]}, "run_times": {"this_property": ["HSE06 single point with band energies (10 atoms, 36 k-points, bands at 4 k-points): 21 s on 16 vCPUs (Intel Xeon).", "r²SCAN+rVV10 single point with independent-particle optics (10 atoms, 75 k-points, 103 bands, k·p interpolation between the k-points): 1.7 min on 4 vCPUs (Intel Xeon).", "r²SCAN+rVV10 single point with independent-particle optics (10 atoms, 75 k-points, 1 k-point for the optics, 23 empty bands): 54 s on 4 vCPUs (Intel Xeon).", "Together these used 16 vCPU-minutes."]}}